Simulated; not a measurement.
{"series": "XPS shifts: single H atoms in oxygen vacancies in amorphous In–Ga–Zn oxides in which Zn is 1/2 of the cations", "what_changes": "how much of the rest is Ga, in place of In, and the rate of cooling where the members' names differ in it", "about": "These values are gathered from the members' own records, and the series may have further members that aren't given here. A pair of members is compared in the methods that have both. The methods disagree on it if two put it in opposite orders, each by more than any stated margin, and it's otherwise too close to tell if one is within that margin. Signs are counted likewise. A percentage is null where the mean size is within the margin. Agreement between methods doesn't show that they're right.", "quantities": [{"quantity": "the mean over a film of the In 3d shift of a metal with a share of the trapped electrons at charge −1 (with two electrons trapped on metals), with the hole, in eV", "methods_and_checks": ["Plane-wave PAW DFT in VASP 6.6.1, with the potentials In_d, Ga_d_GW, Zn, O and H, at 450 eV, in a periodic amorphous cell of about 72 metal atoms, made self-consistent at the one k-point (¼, ¼, ¼). Each run begins with a rough one in PBEsol, which in a charged cell gives a BRMIX warning, as it starts from neutral atoms. Every run is a single point at a structure that r²SCAN relaxed in our DFT code, in a cell that a learned potential had quenched. A defect's structure is a minimum from a search about one site. It needn't be the lowest there, nor its charge the stable one. The cell has one defect for about 100 O, and a uniform background cancels any charge. Its O are matched to the perfect film's by the least movement, which also names any vacant site, and a distance from the defect is from the nearest of that site and its H. r²SCAN and LAK are meta-GGAs, and HSE06 is a screened hybrid. A shift is a core electron's binding energy, as XPS sees it, less its element's mean in the perfect cell. An initial-state shift has no hole, and is that of the depth of r²SCAN's 1s level, for the metals too. A shift with the hole comes from the cost in total energy of taking an electron from one atom's O 1s, In 3d, Ga 2p or Zn 2p shell and out of the cell, while the valence electrons relax, without spin, and the atoms and the other core electrons are held. That cost less the 1s level's depth is set against its mean over eight O, or two atoms of that metal, drawn at random from the perfect cell, and the difference is added to the initial-state shift. A defect's cell is aligned with the perfect one on the levels of the half of the atoms that lie furthest from the defect. The atoms described are any hydroxyl's O, the nearest metal to any H on metal and, where electrons are trapped, the nearby metal or pair of metals whose spheres gain most s electrons in r²SCAN. Beside an H, those must also match the metals that hold the electrons in our DFT code. If that leaves no O or no metal, the most changed one is added, which is that within 4 Å whose 1s level the defect moves most, up or down. In, Ga and Zn count as bonded to O within 2.65, 2.35 and 2.5 Å, and to H within 2.45, 2.2 and 2.25, and H to O within 1.3. An initial-state shift can have the wrong sign beside a defect: in our first 450 or so defects, r²SCAN's hole added 0.4 to 1.0 eV at a hydroxyl, and took 0.3 to 1.0 eV from a metal with trapped electrons, 0.2 ± 0.1 from a hydride's metal and 0.1 ± 0.2 from an O beside a vacancy. Beside a charged defect that was alone, with no free carriers, the shifts would be roughly 0.2 eV higher for each positive charge and lower for each negative one, which can be 100% of them, and that isn't added. The few drawn atoms leave the zero of the shifts with a hole unsure by about 0.04 eV, or 8% of a shift of 0.5 eV. In five defects' cells, a cutoff of 600 eV or four k-points moved r²SCAN's shifts by at most 0.01 eV, or 2% of their mean size. Between gases, such shifts were within about 5% of those of PySCF with all electrons, though each metal had only two or three gases. No larger cell was tried, and no second code has repeated a film. Against hydroxyls' measured O 1s shifts in eight crystalline hydroxides and oxyhydroxides, r²SCAN's were 14% (0.16 eV) off on average, mostly too small, which passes our bar of 25%. LAK's and HSE06's were 12% off. In amorphous InGaZnO₄, ZnGa₂O₄ and ZnAl₂O₄, seven separations of O 1s from a metal's line, less the same in that metal's own oxide, were 92% (0.23 eV) off in r²SCAN, which misses that bar, though the sources themselves scatter by 0.1 to 0.3 eV. The shifts of metal–metal bonds in GaSe and InSe had the right sign and were 33% too small, but are too few for a test. No shift at a vacancy or a hydride was checked. Sites with no such form, which can be most of them, give no value. Two sites that lead to one form count once, and a quantity is over those that have it in all its methods. The methods share their atoms, so they can agree on a difference that is only the sample's scatter."], "members": [{"member": "In:Ga:Zn = 1:0:1, cooled at 10 K/ps", "note": "Over 20 values, with a standard error of about 0.06. In 19, the form is shallow in r²SCAN, and may ionise in a larger cell. In 20, the form is of a sort that in HSE06 is almost never as stable as charge +1, except in Ga-rich films with no In. In 3, the form relaxes to another structure in HSE06. In 8, the form lies over another that a wider search found at its site.", "r²SCAN": -0.43, "LAK": -0.46, "HSE06": -0.51}, {"member": "In:Ga:Zn = 5:1:6, cooled at 10 K/ps", "note": "Over 29 values, with a standard error of about 0.05. In 21, the form is shallow in r²SCAN, and may ionise in a larger cell. In 7, the form leaves a lasting rearrangement of the film. In 20, the form lies over another that a wider search found at its site. In 29, the form is of a sort that in HSE06 is almost never as stable as charge +1, except in Ga-rich films with no In. In 4, the form relaxes to another structure in HSE06.", "r²SCAN": -0.36, "LAK": -0.38, "HSE06": -0.4}, {"member": "In:Ga:Zn = 2:1:3, cooled at 10 K/ps", "note": "Over 27 values, with a standard error of about 0.06. In 9, the form leaves a lasting rearrangement of the film. In 8, the form lies over another that a wider search found at its site. In 27, the form is of a sort that in HSE06 is almost never as stable as charge +1, except in Ga-rich films with no In. In 19, the form is shallow in r²SCAN, and may ionise in a larger cell. In 5, the form relaxes to another structure in HSE06.", "r²SCAN": -0.4, "LAK": -0.42, "HSE06": -0.46}, {"member": "In:Ga:Zn = 1:1:2, cooled at 30 K/ps", "note": "Over 23 values, with a standard error of about 0.05. In 23, the form is of a sort that in HSE06 is almost never as stable as charge +1, except in Ga-rich films with no In. In 11, the form is shallow in r²SCAN, and may ionise in a larger cell. In 10, the form leaves a lasting rearrangement of the film. In 10, the form lies over another that a wider search found at its site.", "r²SCAN": -0.37, "LAK": -0.38, "HSE06": -0.41}], "agreement": {"margin": 0.09, "all methods": {"on_each_member's_sign": {"agree": 4, "disagree": 0}, "on_each_pair's_order": {"agree": 0, "disagree": 0, "too_close_to_tell": 6}}, "LAK against r²SCAN": {"on_each_member's_sign": {"agree": 4, "disagree": 0}, "on_each_pair's_order": {"agree": 0, "disagree": 0, "too_close_to_tell": 6}, "mean_difference": -0.02, "mean_absolute_difference_as_percent_of_the_mean_size": 5.1, "mean_absolute_difference_in_changes_between_members_as_percent_of_their_mean_size": null}, "HSE06 against r²SCAN": {"on_each_member's_sign": {"agree": 4, "disagree": 0}, "on_each_pair's_order": {"agree": 0, "disagree": 0, "too_close_to_tell": 6}, "mean_difference": -0.055, "mean_absolute_difference_as_percent_of_the_mean_size": 14.1, "mean_absolute_difference_in_changes_between_members_as_percent_of_their_mean_size": null}}}, {"quantity": "the mean over a film of the In 3d shift of the nearest metal to an H on metal at charge +1, with the hole, in eV", "methods_and_checks": ["Plane-wave PAW DFT in VASP 6.6.1, with the potentials In_d, Ga_d_GW, Zn, O and H, at 450 eV, in a periodic amorphous cell of about 72 metal atoms, made self-consistent at the one k-point (¼, ¼, ¼). Each run begins with a rough one in PBEsol, which in a charged cell gives a BRMIX warning, as it starts from neutral atoms. Every run is a single point at a structure that r²SCAN relaxed in our DFT code, in a cell that a learned potential had quenched. A defect's structure is a minimum from a search about one site. It needn't be the lowest there, nor its charge the stable one. The cell has one defect for about 100 O, and a uniform background cancels any charge. Its O are matched to the perfect film's by the least movement, which also names any vacant site, and a distance from the defect is from the nearest of that site and its H. r²SCAN and LAK are meta-GGAs, and HSE06 is a screened hybrid. A shift is a core electron's binding energy, as XPS sees it, less its element's mean in the perfect cell. An initial-state shift has no hole, and is that of the depth of r²SCAN's 1s level, for the metals too. A shift with the hole comes from the cost in total energy of taking an electron from one atom's O 1s, In 3d, Ga 2p or Zn 2p shell and out of the cell, while the valence electrons relax, without spin, and the atoms and the other core electrons are held. That cost less the 1s level's depth is set against its mean over eight O, or two atoms of that metal, drawn at random from the perfect cell, and the difference is added to the initial-state shift. A defect's cell is aligned with the perfect one on the levels of the half of the atoms that lie furthest from the defect. The atoms described are any hydroxyl's O, the nearest metal to any H on metal and, where electrons are trapped, the nearby metal or pair of metals whose spheres gain most s electrons in r²SCAN. Beside an H, those must also match the metals that hold the electrons in our DFT code. If that leaves no O or no metal, the most changed one is added, which is that within 4 Å whose 1s level the defect moves most, up or down. In, Ga and Zn count as bonded to O within 2.65, 2.35 and 2.5 Å, and to H within 2.45, 2.2 and 2.25, and H to O within 1.3. An initial-state shift can have the wrong sign beside a defect: in our first 450 or so defects, r²SCAN's hole added 0.4 to 1.0 eV at a hydroxyl, and took 0.3 to 1.0 eV from a metal with trapped electrons, 0.2 ± 0.1 from a hydride's metal and 0.1 ± 0.2 from an O beside a vacancy. Beside a charged defect that was alone, with no free carriers, the shifts would be roughly 0.2 eV higher for each positive charge and lower for each negative one, which can be 100% of them, and that isn't added. The few drawn atoms leave the zero of the shifts with a hole unsure by about 0.04 eV, or 8% of a shift of 0.5 eV. In five defects' cells, a cutoff of 600 eV or four k-points moved r²SCAN's shifts by at most 0.01 eV, or 2% of their mean size. Between gases, such shifts were within about 5% of those of PySCF with all electrons, though each metal had only two or three gases. No larger cell was tried, and no second code has repeated a film. Against hydroxyls' measured O 1s shifts in eight crystalline hydroxides and oxyhydroxides, r²SCAN's were 14% (0.16 eV) off on average, mostly too small, which passes our bar of 25%. LAK's and HSE06's were 12% off. In amorphous InGaZnO₄, ZnGa₂O₄ and ZnAl₂O₄, seven separations of O 1s from a metal's line, less the same in that metal's own oxide, were 92% (0.23 eV) off in r²SCAN, which misses that bar, though the sources themselves scatter by 0.1 to 0.3 eV. The shifts of metal–metal bonds in GaSe and InSe had the right sign and were 33% too small, but are too few for a test. No shift at a vacancy or a hydride was checked. Sites with no such form, which can be most of them, give no value. Two sites that lead to one form count once, and a quantity is over those that have it in all its methods. The methods share their atoms, so they can agree on a difference that is only the sample's scatter."], "members": [{"member": "In:Ga:Zn = 1:0:1, cooled at 10 K/ps", "note": "Over 7 values, with a standard error of about 0.11. In 2, the form leaves a lasting rearrangement of the film. In 1, the form lies over another that a wider search found at its site.", "r²SCAN": 0.13, "LAK": 0.13, "HSE06": 0.12}, {"member": "In:Ga:Zn = 5:1:6, cooled at 10 K/ps", "note": "Over 7 values, with a standard error of about 0.04. In 1, the form lies over another that a wider search found at its site. In 2, the form leaves a lasting rearrangement of the film.", "r²SCAN": 0.17, "LAK": 0.16, "HSE06": 0.18}, {"member": "In:Ga:Zn = 2:1:3, cooled at 10 K/ps", "note": "Over 7 values, with a standard error of about 0.10. In 1, the form leaves a lasting rearrangement of the film.", "r²SCAN": 0.18, "LAK": 0.19, "HSE06": 0.19}], "agreement": {"margin": 0.15, "all methods": {"on_each_member's_sign": {"agree": 2, "disagree": 0, "too_close_to_tell": 1}, "on_each_pair's_order": {"agree": 0, "disagree": 0, "too_close_to_tell": 3}}, "LAK against r²SCAN": {"on_each_member's_sign": {"agree": 2, "disagree": 0, "too_close_to_tell": 1}, "on_each_pair's_order": {"agree": 0, "disagree": 0, "too_close_to_tell": 3}, "mean_difference": 0.0, "mean_absolute_difference_as_percent_of_the_mean_size": 4.2, "mean_absolute_difference_in_changes_between_members_as_percent_of_their_mean_size": null}, "HSE06 against r²SCAN": {"on_each_member's_sign": {"agree": 2, "disagree": 0, "too_close_to_tell": 1}, "on_each_pair's_order": {"agree": 0, "disagree": 0, "too_close_to_tell": 3}, "mean_difference": 0.00333, "mean_absolute_difference_as_percent_of_the_mean_size": 6.2, "mean_absolute_difference_in_changes_between_members_as_percent_of_their_mean_size": null}}}, {"quantity": "the mean over a film of the In 3d shift of the nearest metal to an H on metal at charge −1 (with two electrons trapped on metals), with the hole, in eV", "methods_and_checks": ["Plane-wave PAW DFT in VASP 6.6.1, with the potentials In_d, Ga_d_GW, Zn, O and H, at 450 eV, in a periodic amorphous cell of about 72 metal atoms, made self-consistent at the one k-point (¼, ¼, ¼). Each run begins with a rough one in PBEsol, which in a charged cell gives a BRMIX warning, as it starts from neutral atoms. Every run is a single point at a structure that r²SCAN relaxed in our DFT code, in a cell that a learned potential had quenched. A defect's structure is a minimum from a search about one site. It needn't be the lowest there, nor its charge the stable one. The cell has one defect for about 100 O, and a uniform background cancels any charge. Its O are matched to the perfect film's by the least movement, which also names any vacant site, and a distance from the defect is from the nearest of that site and its H. r²SCAN and LAK are meta-GGAs, and HSE06 is a screened hybrid. A shift is a core electron's binding energy, as XPS sees it, less its element's mean in the perfect cell. An initial-state shift has no hole, and is that of the depth of r²SCAN's 1s level, for the metals too. A shift with the hole comes from the cost in total energy of taking an electron from one atom's O 1s, In 3d, Ga 2p or Zn 2p shell and out of the cell, while the valence electrons relax, without spin, and the atoms and the other core electrons are held. That cost less the 1s level's depth is set against its mean over eight O, or two atoms of that metal, drawn at random from the perfect cell, and the difference is added to the initial-state shift. A defect's cell is aligned with the perfect one on the levels of the half of the atoms that lie furthest from the defect. The atoms described are any hydroxyl's O, the nearest metal to any H on metal and, where electrons are trapped, the nearby metal or pair of metals whose spheres gain most s electrons in r²SCAN. Beside an H, those must also match the metals that hold the electrons in our DFT code. If that leaves no O or no metal, the most changed one is added, which is that within 4 Å whose 1s level the defect moves most, up or down. In, Ga and Zn count as bonded to O within 2.65, 2.35 and 2.5 Å, and to H within 2.45, 2.2 and 2.25, and H to O within 1.3. An initial-state shift can have the wrong sign beside a defect: in our first 450 or so defects, r²SCAN's hole added 0.4 to 1.0 eV at a hydroxyl, and took 0.3 to 1.0 eV from a metal with trapped electrons, 0.2 ± 0.1 from a hydride's metal and 0.1 ± 0.2 from an O beside a vacancy. Beside a charged defect that was alone, with no free carriers, the shifts would be roughly 0.2 eV higher for each positive charge and lower for each negative one, which can be 100% of them, and that isn't added. The few drawn atoms leave the zero of the shifts with a hole unsure by about 0.04 eV, or 8% of a shift of 0.5 eV. In five defects' cells, a cutoff of 600 eV or four k-points moved r²SCAN's shifts by at most 0.01 eV, or 2% of their mean size. Between gases, such shifts were within about 5% of those of PySCF with all electrons, though each metal had only two or three gases. No larger cell was tried, and no second code has repeated a film. Against hydroxyls' measured O 1s shifts in eight crystalline hydroxides and oxyhydroxides, r²SCAN's were 14% (0.16 eV) off on average, mostly too small, which passes our bar of 25%. LAK's and HSE06's were 12% off. In amorphous InGaZnO₄, ZnGa₂O₄ and ZnAl₂O₄, seven separations of O 1s from a metal's line, less the same in that metal's own oxide, were 92% (0.23 eV) off in r²SCAN, which misses that bar, though the sources themselves scatter by 0.1 to 0.3 eV. The shifts of metal–metal bonds in GaSe and InSe had the right sign and were 33% too small, but are too few for a test. No shift at a vacancy or a hydride was checked. Sites with no such form, which can be most of them, give no value. Two sites that lead to one form count once, and a quantity is over those that have it in all its methods. The methods share their atoms, so they can agree on a difference that is only the sample's scatter."], "members": [{"member": "In:Ga:Zn = 1:0:1, cooled at 10 K/ps", "note": "Over 5 values, with a standard error of about 0.14. In 5, the form is shallow in r²SCAN, and may ionise in a larger cell. In 5, the form is of a sort that in HSE06 is almost never as stable as charge +1, except in Ga-rich films with no In. In 1, the form relaxes to another structure in HSE06. In 2, the form lies over another that a wider search found at its site.", "r²SCAN": 0.01, "LAK": 0.01, "HSE06": -0.01}, {"member": "In:Ga:Zn = 5:1:6, cooled at 10 K/ps", "note": "Over 8 values, with a standard error of about 0.08. In 8, the form is shallow in r²SCAN, and may ionise in a larger cell. In 1, the form leaves a lasting rearrangement of the film. In 6, the form lies over another that a wider search found at its site. In 8, the form is of a sort that in HSE06 is almost never as stable as charge +1, except in Ga-rich films with no In.", "r²SCAN": -0.08, "LAK": -0.11, "HSE06": -0.09}, {"member": "In:Ga:Zn = 2:1:3, cooled at 10 K/ps", "note": "Over 8 values, with a standard error of about 0.14. In 6, the form is shallow in r²SCAN, and may ionise in a larger cell. In 8, the form is of a sort that in HSE06 is almost never as stable as charge +1, except in Ga-rich films with no In. In 1, the form relaxes to another structure in HSE06. In 2, the form leaves a lasting rearrangement of the film. In 4, the form lies over another that a wider search found at its site.", "r²SCAN": -0.15, "LAK": -0.16, "HSE06": -0.17}], "agreement": {"margin": 0.2, "all methods": {"on_each_member's_sign": {"agree": 0, "disagree": 0, "too_close_to_tell": 3}, "on_each_pair's_order": {"agree": 0, "disagree": 0, "too_close_to_tell": 3}}, "LAK against r²SCAN": {"on_each_member's_sign": {"agree": 0, "disagree": 0, "too_close_to_tell": 3}, "on_each_pair's_order": {"agree": 0, "disagree": 0, "too_close_to_tell": 3}, "mean_difference": -0.0133, "mean_absolute_difference_as_percent_of_the_mean_size": null, "mean_absolute_difference_in_changes_between_members_as_percent_of_their_mean_size": null}, "HSE06 against r²SCAN": {"on_each_member's_sign": {"agree": 0, "disagree": 0, "too_close_to_tell": 3}, "on_each_pair's_order": {"agree": 0, "disagree": 0, "too_close_to_tell": 3}, "mean_difference": -0.0167, "mean_absolute_difference_as_percent_of_the_mean_size": null, "mean_absolute_difference_in_changes_between_members_as_percent_of_their_mean_size": null}}}, {"quantity": "the mean over a film of the O 1s shift of the most changed O within 4 Å at charge +1, with the hole, in eV", "methods_and_checks": ["Plane-wave PAW DFT in VASP 6.6.1, with the potentials In_d, Ga_d_GW, Zn, O and H, at 450 eV, in a periodic amorphous cell of about 72 metal atoms, made self-consistent at the one k-point (¼, ¼, ¼). Each run begins with a rough one in PBEsol, which in a charged cell gives a BRMIX warning, as it starts from neutral atoms. Every run is a single point at a structure that r²SCAN relaxed in our DFT code, in a cell that a learned potential had quenched. A defect's structure is a minimum from a search about one site. It needn't be the lowest there, nor its charge the stable one. The cell has one defect for about 100 O, and a uniform background cancels any charge. Its O are matched to the perfect film's by the least movement, which also names any vacant site, and a distance from the defect is from the nearest of that site and its H. r²SCAN and LAK are meta-GGAs, and HSE06 is a screened hybrid. A shift is a core electron's binding energy, as XPS sees it, less its element's mean in the perfect cell. An initial-state shift has no hole, and is that of the depth of r²SCAN's 1s level, for the metals too. A shift with the hole comes from the cost in total energy of taking an electron from one atom's O 1s, In 3d, Ga 2p or Zn 2p shell and out of the cell, while the valence electrons relax, without spin, and the atoms and the other core electrons are held. That cost less the 1s level's depth is set against its mean over eight O, or two atoms of that metal, drawn at random from the perfect cell, and the difference is added to the initial-state shift. A defect's cell is aligned with the perfect one on the levels of the half of the atoms that lie furthest from the defect. The atoms described are any hydroxyl's O, the nearest metal to any H on metal and, where electrons are trapped, the nearby metal or pair of metals whose spheres gain most s electrons in r²SCAN. Beside an H, those must also match the metals that hold the electrons in our DFT code. If that leaves no O or no metal, the most changed one is added, which is that within 4 Å whose 1s level the defect moves most, up or down. In, Ga and Zn count as bonded to O within 2.65, 2.35 and 2.5 Å, and to H within 2.45, 2.2 and 2.25, and H to O within 1.3. An initial-state shift can have the wrong sign beside a defect: in our first 450 or so defects, r²SCAN's hole added 0.4 to 1.0 eV at a hydroxyl, and took 0.3 to 1.0 eV from a metal with trapped electrons, 0.2 ± 0.1 from a hydride's metal and 0.1 ± 0.2 from an O beside a vacancy. Beside a charged defect that was alone, with no free carriers, the shifts would be roughly 0.2 eV higher for each positive charge and lower for each negative one, which can be 100% of them, and that isn't added. The few drawn atoms leave the zero of the shifts with a hole unsure by about 0.04 eV, or 8% of a shift of 0.5 eV. In five defects' cells, a cutoff of 600 eV or four k-points moved r²SCAN's shifts by at most 0.01 eV, or 2% of their mean size. Between gases, such shifts were within about 5% of those of PySCF with all electrons, though each metal had only two or three gases. No larger cell was tried, and no second code has repeated a film. Against hydroxyls' measured O 1s shifts in eight crystalline hydroxides and oxyhydroxides, r²SCAN's were 14% (0.16 eV) off on average, mostly too small, which passes our bar of 25%. LAK's and HSE06's were 12% off. In amorphous InGaZnO₄, ZnGa₂O₄ and ZnAl₂O₄, seven separations of O 1s from a metal's line, less the same in that metal's own oxide, were 92% (0.23 eV) off in r²SCAN, which misses that bar, though the sources themselves scatter by 0.1 to 0.3 eV. The shifts of metal–metal bonds in GaSe and InSe had the right sign and were 33% too small, but are too few for a test. No shift at a vacancy or a hydride was checked. Sites with no such form, which can be most of them, give no value. Two sites that lead to one form count once, and a quantity is over those that have it in all its methods. The methods share their atoms, so they can agree on a difference that is only the sample's scatter."], "members": [{"member": "In:Ga:Zn = 1:0:1, cooled at 10 K/ps", "note": "Over 21 values, with a standard error of about 0.05. In 5, the form leaves a lasting rearrangement of the film. In 1, the form lies over another that a wider search found at its site. In 1, the form relaxes to another structure in HSE06.", "r²SCAN": 0.07, "LAK": 0.07, "HSE06": 0.08}, {"member": "In:Ga:Zn = 5:1:6, cooled at 10 K/ps", "note": "Over 21 values, with a standard error of about 0.09. In 4, the form leaves a lasting rearrangement of the film. In 1, the form lies over another that a wider search found at its site.", "r²SCAN": 0.15, "LAK": 0.16, "HSE06": 0.16}, {"member": "In:Ga:Zn = 2:1:3, cooled at 10 K/ps", "note": "Over 21 values, with a standard error of about 0.09. In 2, the form leaves a lasting rearrangement of the film.", "r²SCAN": 0.1, "LAK": 0.1, "HSE06": 0.11}, {"member": "In:Ga:Zn = 1:1:2, cooled at 30 K/ps", "note": "Over 24 values, with a standard error of about 0.10. In 4, the form lies over another that a wider search found at its site. In 5, the form leaves a lasting rearrangement of the film.", "r²SCAN": 0.29, "LAK": 0.3, "HSE06": 0.3}, {"member": "In:Ga:Zn = 0:1:1, cooled at 10 K/ps", "note": "Over 24 values, with a standard error of about 0.07. In 3, the form leaves a lasting rearrangement of the film.", "r²SCAN": 0.29, "LAK": 0.3, "HSE06": 0.31}], "agreement": {"margin": 0.15, "all methods": {"on_each_member's_sign": {"agree": 2, "disagree": 0, "too_close_to_tell": 3}, "on_each_pair's_order": {"agree": 4, "disagree": 0, "too_close_to_tell": 6}}, "LAK against r²SCAN": {"on_each_member's_sign": {"agree": 2, "disagree": 0, "too_close_to_tell": 3}, "on_each_pair's_order": {"agree": 4, "disagree": 0, "too_close_to_tell": 6}, "mean_difference": 0.006, "mean_absolute_difference_as_percent_of_the_mean_size": 3.3, "mean_absolute_difference_in_changes_between_members_as_percent_of_their_mean_size": null}, "HSE06 against r²SCAN": {"on_each_member's_sign": {"agree": 2, "disagree": 0, "too_close_to_tell": 3}, "on_each_pair's_order": {"agree": 4, "disagree": 0, "too_close_to_tell": 6}, "mean_difference": 0.012, "mean_absolute_difference_as_percent_of_the_mean_size": 6.7, "mean_absolute_difference_in_changes_between_members_as_percent_of_their_mean_size": null}}}, {"quantity": "the mean over a film of the O 1s shift of the most changed O within 4 Å at charge −1 (with two electrons trapped on metals), with the hole, in eV", "methods_and_checks": ["Plane-wave PAW DFT in VASP 6.6.1, with the potentials In_d, Ga_d_GW, Zn, O and H, at 450 eV, in a periodic amorphous cell of about 72 metal atoms, made self-consistent at the one k-point (¼, ¼, ¼). Each run begins with a rough one in PBEsol, which in a charged cell gives a BRMIX warning, as it starts from neutral atoms. Every run is a single point at a structure that r²SCAN relaxed in our DFT code, in a cell that a learned potential had quenched. A defect's structure is a minimum from a search about one site. It needn't be the lowest there, nor its charge the stable one. The cell has one defect for about 100 O, and a uniform background cancels any charge. Its O are matched to the perfect film's by the least movement, which also names any vacant site, and a distance from the defect is from the nearest of that site and its H. r²SCAN and LAK are meta-GGAs, and HSE06 is a screened hybrid. A shift is a core electron's binding energy, as XPS sees it, less its element's mean in the perfect cell. An initial-state shift has no hole, and is that of the depth of r²SCAN's 1s level, for the metals too. A shift with the hole comes from the cost in total energy of taking an electron from one atom's O 1s, In 3d, Ga 2p or Zn 2p shell and out of the cell, while the valence electrons relax, without spin, and the atoms and the other core electrons are held. That cost less the 1s level's depth is set against its mean over eight O, or two atoms of that metal, drawn at random from the perfect cell, and the difference is added to the initial-state shift. A defect's cell is aligned with the perfect one on the levels of the half of the atoms that lie furthest from the defect. The atoms described are any hydroxyl's O, the nearest metal to any H on metal and, where electrons are trapped, the nearby metal or pair of metals whose spheres gain most s electrons in r²SCAN. Beside an H, those must also match the metals that hold the electrons in our DFT code. If that leaves no O or no metal, the most changed one is added, which is that within 4 Å whose 1s level the defect moves most, up or down. In, Ga and Zn count as bonded to O within 2.65, 2.35 and 2.5 Å, and to H within 2.45, 2.2 and 2.25, and H to O within 1.3. An initial-state shift can have the wrong sign beside a defect: in our first 450 or so defects, r²SCAN's hole added 0.4 to 1.0 eV at a hydroxyl, and took 0.3 to 1.0 eV from a metal with trapped electrons, 0.2 ± 0.1 from a hydride's metal and 0.1 ± 0.2 from an O beside a vacancy. Beside a charged defect that was alone, with no free carriers, the shifts would be roughly 0.2 eV higher for each positive charge and lower for each negative one, which can be 100% of them, and that isn't added. The few drawn atoms leave the zero of the shifts with a hole unsure by about 0.04 eV, or 8% of a shift of 0.5 eV. In five defects' cells, a cutoff of 600 eV or four k-points moved r²SCAN's shifts by at most 0.01 eV, or 2% of their mean size. Between gases, such shifts were within about 5% of those of PySCF with all electrons, though each metal had only two or three gases. No larger cell was tried, and no second code has repeated a film. Against hydroxyls' measured O 1s shifts in eight crystalline hydroxides and oxyhydroxides, r²SCAN's were 14% (0.16 eV) off on average, mostly too small, which passes our bar of 25%. LAK's and HSE06's were 12% off. In amorphous InGaZnO₄, ZnGa₂O₄ and ZnAl₂O₄, seven separations of O 1s from a metal's line, less the same in that metal's own oxide, were 92% (0.23 eV) off in r²SCAN, which misses that bar, though the sources themselves scatter by 0.1 to 0.3 eV. The shifts of metal–metal bonds in GaSe and InSe had the right sign and were 33% too small, but are too few for a test. No shift at a vacancy or a hydride was checked. Sites with no such form, which can be most of them, give no value. Two sites that lead to one form count once, and a quantity is over those that have it in all its methods. The methods share their atoms, so they can agree on a difference that is only the sample's scatter."], "members": [{"member": "In:Ga:Zn = 1:0:1, cooled at 10 K/ps", "note": "Over 18 values, with a standard error of about 0.10. In 17, the form is shallow in r²SCAN, and may ionise in a larger cell. In 18, the form is of a sort that in HSE06 is almost never as stable as charge +1, except in Ga-rich films with no In. In 2, the form relaxes to another structure in HSE06. In 8, the form lies over another that a wider search found at its site.", "r²SCAN": -0.34, "LAK": -0.37, "HSE06": -0.37}, {"member": "In:Ga:Zn = 5:1:6, cooled at 10 K/ps", "note": "Over 28 values, with a standard error of about 0.11. In 23, the form is shallow in r²SCAN, and may ionise in a larger cell. In 28, the form is of a sort that in HSE06 is almost never as stable as charge +1, except in Ga-rich films with no In. In 4, the form leaves a lasting rearrangement of the film. In 18, the form lies over another that a wider search found at its site. In 3, the form relaxes to another structure in HSE06.", "r²SCAN": -0.3, "LAK": -0.32, "HSE06": -0.33}, {"member": "In:Ga:Zn = 2:1:3, cooled at 10 K/ps", "note": "Over 25 values, with a standard error of about 0.09. In 7, the form leaves a lasting rearrangement of the film. In 11, the form lies over another that a wider search found at its site. In 25, the form is of a sort that in HSE06 is almost never as stable as charge +1, except in Ga-rich films with no In. In 19, the form is shallow in r²SCAN, and may ionise in a larger cell. In 3, the form relaxes to another structure in HSE06.", "r²SCAN": -0.33, "LAK": -0.34, "HSE06": -0.35}, {"member": "In:Ga:Zn = 1:1:2, cooled at 30 K/ps", "note": "Over 29 values, with a standard error of about 0.11. In 15, the form is shallow in r²SCAN, and may ionise in a larger cell. In 10, the form leaves a lasting rearrangement of the film. In 13, the form lies over another that a wider search found at its site. In 29, the form is of a sort that in HSE06 is almost never as stable as charge +1, except in Ga-rich films with no In.", "r²SCAN": -0.3, "LAK": -0.31, "HSE06": -0.33}, {"member": "In:Ga:Zn = 0:1:1, cooled at 10 K/ps", "note": "Over 27 values, with a standard error of about 0.08. In 27, the form is of a sort that in HSE06 is almost never as stable as charge +1, except in Ga-rich films with no In. In 8, the form lies over another that a wider search found at its site. In 3, the form is shallow in r²SCAN, and may ionise in a larger cell. In 3, the form leaves a lasting rearrangement of the film. In 1, the form relaxes to another structure in HSE06.", "r²SCAN": -0.36, "LAK": -0.38, "HSE06": -0.38}], "agreement": {"margin": 0.16, "all methods": {"on_each_member's_sign": {"agree": 5, "disagree": 0}, "on_each_pair's_order": {"agree": 0, "disagree": 0, "too_close_to_tell": 10}}, "LAK against r²SCAN": {"on_each_member's_sign": {"agree": 5, "disagree": 0}, "on_each_pair's_order": {"agree": 0, "disagree": 0, "too_close_to_tell": 10}, "mean_difference": -0.018, "mean_absolute_difference_as_percent_of_the_mean_size": 5.5, "mean_absolute_difference_in_changes_between_members_as_percent_of_their_mean_size": null}, "HSE06 against r²SCAN": {"on_each_member's_sign": {"agree": 5, "disagree": 0}, "on_each_pair's_order": {"agree": 0, "disagree": 0, "too_close_to_tell": 10}, "mean_difference": -0.026, "mean_absolute_difference_as_percent_of_the_mean_size": 8.0, "mean_absolute_difference_in_changes_between_members_as_percent_of_their_mean_size": null}}}, {"quantity": "the mean over a film of the Zn 2p shift of a metal with a share of the trapped electrons at charge −1 (with two electrons trapped on metals), with the hole, in eV", "methods_and_checks": ["Plane-wave PAW DFT in VASP 6.6.1, with the potentials In_d, Ga_d_GW, Zn, O and H, at 450 eV, in a periodic amorphous cell of about 72 metal atoms, made self-consistent at the one k-point (¼, ¼, ¼). Each run begins with a rough one in PBEsol, which in a charged cell gives a BRMIX warning, as it starts from neutral atoms. Every run is a single point at a structure that r²SCAN relaxed in our DFT code, in a cell that a learned potential had quenched. A defect's structure is a minimum from a search about one site. It needn't be the lowest there, nor its charge the stable one. The cell has one defect for about 100 O, and a uniform background cancels any charge. Its O are matched to the perfect film's by the least movement, which also names any vacant site, and a distance from the defect is from the nearest of that site and its H. r²SCAN and LAK are meta-GGAs, and HSE06 is a screened hybrid. A shift is a core electron's binding energy, as XPS sees it, less its element's mean in the perfect cell. An initial-state shift has no hole, and is that of the depth of r²SCAN's 1s level, for the metals too. A shift with the hole comes from the cost in total energy of taking an electron from one atom's O 1s, In 3d, Ga 2p or Zn 2p shell and out of the cell, while the valence electrons relax, without spin, and the atoms and the other core electrons are held. That cost less the 1s level's depth is set against its mean over eight O, or two atoms of that metal, drawn at random from the perfect cell, and the difference is added to the initial-state shift. A defect's cell is aligned with the perfect one on the levels of the half of the atoms that lie furthest from the defect. The atoms described are any hydroxyl's O, the nearest metal to any H on metal and, where electrons are trapped, the nearby metal or pair of metals whose spheres gain most s electrons in r²SCAN. Beside an H, those must also match the metals that hold the electrons in our DFT code. If that leaves no O or no metal, the most changed one is added, which is that within 4 Å whose 1s level the defect moves most, up or down. In, Ga and Zn count as bonded to O within 2.65, 2.35 and 2.5 Å, and to H within 2.45, 2.2 and 2.25, and H to O within 1.3. An initial-state shift can have the wrong sign beside a defect: in our first 450 or so defects, r²SCAN's hole added 0.4 to 1.0 eV at a hydroxyl, and took 0.3 to 1.0 eV from a metal with trapped electrons, 0.2 ± 0.1 from a hydride's metal and 0.1 ± 0.2 from an O beside a vacancy. Beside a charged defect that was alone, with no free carriers, the shifts would be roughly 0.2 eV higher for each positive charge and lower for each negative one, which can be 100% of them, and that isn't added. The few drawn atoms leave the zero of the shifts with a hole unsure by about 0.04 eV, or 8% of a shift of 0.5 eV. In five defects' cells, a cutoff of 600 eV or four k-points moved r²SCAN's shifts by at most 0.01 eV, or 2% of their mean size. Between gases, such shifts were within about 5% of those of PySCF with all electrons, though each metal had only two or three gases. No larger cell was tried, and no second code has repeated a film. Against hydroxyls' measured O 1s shifts in eight crystalline hydroxides and oxyhydroxides, r²SCAN's were 14% (0.16 eV) off on average, mostly too small, which passes our bar of 25%. LAK's and HSE06's were 12% off. In amorphous InGaZnO₄, ZnGa₂O₄ and ZnAl₂O₄, seven separations of O 1s from a metal's line, less the same in that metal's own oxide, were 92% (0.23 eV) off in r²SCAN, which misses that bar, though the sources themselves scatter by 0.1 to 0.3 eV. The shifts of metal–metal bonds in GaSe and InSe had the right sign and were 33% too small, but are too few for a test. No shift at a vacancy or a hydride was checked. Sites with no such form, which can be most of them, give no value. Two sites that lead to one form count once, and a quantity is over those that have it in all its methods. The methods share their atoms, so they can agree on a difference that is only the sample's scatter."], "members": [{"member": "In:Ga:Zn = 1:0:1, cooled at 10 K/ps", "note": "Over 7 values, with a standard error of about 0.13. In 6, the form is shallow in r²SCAN, and may ionise in a larger cell. In 7, the form is of a sort that in HSE06 is almost never as stable as charge +1, except in Ga-rich films with no In. In 3, the form lies over another that a wider search found at its site.", "r²SCAN": 0.1, "LAK": 0.02, "HSE06": 0.04}, {"member": "In:Ga:Zn = 5:1:6, cooled at 10 K/ps", "note": "Over 11 values, with a standard error of about 0.07. In 10, the form is shallow in r²SCAN, and may ionise in a larger cell. In 11, the form is of a sort that in HSE06 is almost never as stable as charge +1, except in Ga-rich films with no In. In 7, the form lies over another that a wider search found at its site.", "r²SCAN": -0.13, "LAK": -0.19, "HSE06": -0.2}, {"member": "In:Ga:Zn = 2:1:3, cooled at 10 K/ps", "note": "Over 9 values, with a standard error of about 0.11. In 8, the form is shallow in r²SCAN, and may ionise in a larger cell. In 6, the form lies over another that a wider search found at its site. In 9, the form is of a sort that in HSE06 is almost never as stable as charge +1, except in Ga-rich films with no In. In 1, the form relaxes to another structure in HSE06. In 2, the form leaves a lasting rearrangement of the film.", "r²SCAN": 0.04, "LAK": -0.04, "HSE06": -0.03}, {"member": "In:Ga:Zn = 1:1:2, cooled at 30 K/ps", "note": "Over 14 values, with a standard error of about 0.07. In 9, the form is shallow in r²SCAN, and may ionise in a larger cell. In 8, the form lies over another that a wider search found at its site. In 14, the form is of a sort that in HSE06 is almost never as stable as charge +1, except in Ga-rich films with no In. In 6, the form leaves a lasting rearrangement of the film.", "r²SCAN": -0.02, "LAK": -0.07, "HSE06": -0.06}, {"member": "In:Ga:Zn = 0:1:1, cooled at 10 K/ps", "note": "Over 23 values, with a standard error of about 0.07. In 23, the form is of a sort that in HSE06 is almost never as stable as charge +1, except in Ga-rich films with no In. In 9, the form lies over another that a wider search found at its site. In 6, the form is shallow in r²SCAN, and may ionise in a larger cell. In 2, the form leaves a lasting rearrangement of the film. In 2, the form relaxes to another structure in HSE06.", "r²SCAN": -0.09, "LAK": -0.12, "HSE06": -0.16}], "agreement": {"margin": 0.18, "all methods": {"on_each_member's_sign": {"agree": 0, "disagree": 0, "too_close_to_tell": 5}, "on_each_pair's_order": {"agree": 1, "disagree": 0, "too_close_to_tell": 9}}, "LAK against r²SCAN": {"on_each_member's_sign": {"agree": 0, "disagree": 0, "too_close_to_tell": 5}, "on_each_pair's_order": {"agree": 1, "disagree": 0, "too_close_to_tell": 9}, "mean_difference": -0.06, "mean_absolute_difference_as_percent_of_the_mean_size": null, "mean_absolute_difference_in_changes_between_members_as_percent_of_their_mean_size": null}, "HSE06 against r²SCAN": {"on_each_member's_sign": {"agree": 0, "disagree": 0, "too_close_to_tell": 5}, "on_each_pair's_order": {"agree": 2, "disagree": 0, "too_close_to_tell": 8}, "mean_difference": -0.062, "mean_absolute_difference_as_percent_of_the_mean_size": null, "mean_absolute_difference_in_changes_between_members_as_percent_of_their_mean_size": null}}}, {"quantity": "the mean over a film of the Zn 2p shift of the nearest metal to an H on metal at charge +1, with the hole, in eV", "methods_and_checks": ["Plane-wave PAW DFT in VASP 6.6.1, with the potentials In_d, Ga_d_GW, Zn, O and H, at 450 eV, in a periodic amorphous cell of about 72 metal atoms, made self-consistent at the one k-point (¼, ¼, ¼). Each run begins with a rough one in PBEsol, which in a charged cell gives a BRMIX warning, as it starts from neutral atoms. Every run is a single point at a structure that r²SCAN relaxed in our DFT code, in a cell that a learned potential had quenched. A defect's structure is a minimum from a search about one site. It needn't be the lowest there, nor its charge the stable one. The cell has one defect for about 100 O, and a uniform background cancels any charge. Its O are matched to the perfect film's by the least movement, which also names any vacant site, and a distance from the defect is from the nearest of that site and its H. r²SCAN and LAK are meta-GGAs, and HSE06 is a screened hybrid. A shift is a core electron's binding energy, as XPS sees it, less its element's mean in the perfect cell. An initial-state shift has no hole, and is that of the depth of r²SCAN's 1s level, for the metals too. A shift with the hole comes from the cost in total energy of taking an electron from one atom's O 1s, In 3d, Ga 2p or Zn 2p shell and out of the cell, while the valence electrons relax, without spin, and the atoms and the other core electrons are held. That cost less the 1s level's depth is set against its mean over eight O, or two atoms of that metal, drawn at random from the perfect cell, and the difference is added to the initial-state shift. A defect's cell is aligned with the perfect one on the levels of the half of the atoms that lie furthest from the defect. The atoms described are any hydroxyl's O, the nearest metal to any H on metal and, where electrons are trapped, the nearby metal or pair of metals whose spheres gain most s electrons in r²SCAN. Beside an H, those must also match the metals that hold the electrons in our DFT code. If that leaves no O or no metal, the most changed one is added, which is that within 4 Å whose 1s level the defect moves most, up or down. In, Ga and Zn count as bonded to O within 2.65, 2.35 and 2.5 Å, and to H within 2.45, 2.2 and 2.25, and H to O within 1.3. An initial-state shift can have the wrong sign beside a defect: in our first 450 or so defects, r²SCAN's hole added 0.4 to 1.0 eV at a hydroxyl, and took 0.3 to 1.0 eV from a metal with trapped electrons, 0.2 ± 0.1 from a hydride's metal and 0.1 ± 0.2 from an O beside a vacancy. Beside a charged defect that was alone, with no free carriers, the shifts would be roughly 0.2 eV higher for each positive charge and lower for each negative one, which can be 100% of them, and that isn't added. The few drawn atoms leave the zero of the shifts with a hole unsure by about 0.04 eV, or 8% of a shift of 0.5 eV. In five defects' cells, a cutoff of 600 eV or four k-points moved r²SCAN's shifts by at most 0.01 eV, or 2% of their mean size. Between gases, such shifts were within about 5% of those of PySCF with all electrons, though each metal had only two or three gases. No larger cell was tried, and no second code has repeated a film. Against hydroxyls' measured O 1s shifts in eight crystalline hydroxides and oxyhydroxides, r²SCAN's were 14% (0.16 eV) off on average, mostly too small, which passes our bar of 25%. LAK's and HSE06's were 12% off. In amorphous InGaZnO₄, ZnGa₂O₄ and ZnAl₂O₄, seven separations of O 1s from a metal's line, less the same in that metal's own oxide, were 92% (0.23 eV) off in r²SCAN, which misses that bar, though the sources themselves scatter by 0.1 to 0.3 eV. The shifts of metal–metal bonds in GaSe and InSe had the right sign and were 33% too small, but are too few for a test. No shift at a vacancy or a hydride was checked. Sites with no such form, which can be most of them, give no value. Two sites that lead to one form count once, and a quantity is over those that have it in all its methods. The methods share their atoms, so they can agree on a difference that is only the sample's scatter."], "members": [{"member": "In:Ga:Zn = 1:0:1, cooled at 10 K/ps", "note": "Over 14 values, with a standard error of about 0.06. In 3, the form leaves a lasting rearrangement of the film. In 1, the form relaxes to another structure in HSE06.", "r²SCAN": 0.36, "LAK": 0.33, "HSE06": 0.36}, {"member": "In:Ga:Zn = 5:1:6, cooled at 10 K/ps", "note": "Over 8 values, with a standard error of about 0.04. In 2, the form leaves a lasting rearrangement of the film.", "r²SCAN": 0.27, "LAK": 0.25, "HSE06": 0.26}, {"member": "In:Ga:Zn = 2:1:3, cooled at 10 K/ps", "note": "Over 10 values, with a standard error of about 0.08. In 1, the form leaves a lasting rearrangement of the film.", "r²SCAN": 0.32, "LAK": 0.29, "HSE06": 0.32}, {"member": "In:Ga:Zn = 1:1:2, cooled at 30 K/ps", "note": "Over 12 values, with a standard error of about 0.07. In 3, the form lies over another that a wider search found at its site. In 1, the form leaves a lasting rearrangement of the film.", "r²SCAN": 0.32, "LAK": 0.29, "HSE06": 0.33}, {"member": "In:Ga:Zn = 0:1:1, cooled at 10 K/ps", "note": "Over 10 values, with a standard error of about 0.08. In 3, the form leaves a lasting rearrangement of the film.", "r²SCAN": 0.32, "LAK": 0.3, "HSE06": 0.32}], "agreement": {"margin": 0.11, "all methods": {"on_each_member's_sign": {"agree": 5, "disagree": 0}, "on_each_pair's_order": {"agree": 0, "disagree": 0, "too_close_to_tell": 10}}, "LAK against r²SCAN": {"on_each_member's_sign": {"agree": 5, "disagree": 0}, "on_each_pair's_order": {"agree": 0, "disagree": 0, "too_close_to_tell": 10}, "mean_difference": -0.026, "mean_absolute_difference_as_percent_of_the_mean_size": 8.2, "mean_absolute_difference_in_changes_between_members_as_percent_of_their_mean_size": null}, "HSE06 against r²SCAN": {"on_each_member's_sign": {"agree": 5, "disagree": 0}, "on_each_pair's_order": {"agree": 0, "disagree": 0, "too_close_to_tell": 10}, "mean_difference": 0.0, "mean_absolute_difference_as_percent_of_the_mean_size": 1.3, "mean_absolute_difference_in_changes_between_members_as_percent_of_their_mean_size": null}}}, {"quantity": "the mean over a film of the Zn 2p shift of the nearest metal to an H on metal at charge −1 (with two electrons trapped on metals), with the hole, in eV", "methods_and_checks": ["Plane-wave PAW DFT in VASP 6.6.1, with the potentials In_d, Ga_d_GW, Zn, O and H, at 450 eV, in a periodic amorphous cell of about 72 metal atoms, made self-consistent at the one k-point (¼, ¼, ¼). Each run begins with a rough one in PBEsol, which in a charged cell gives a BRMIX warning, as it starts from neutral atoms. Every run is a single point at a structure that r²SCAN relaxed in our DFT code, in a cell that a learned potential had quenched. A defect's structure is a minimum from a search about one site. It needn't be the lowest there, nor its charge the stable one. The cell has one defect for about 100 O, and a uniform background cancels any charge. Its O are matched to the perfect film's by the least movement, which also names any vacant site, and a distance from the defect is from the nearest of that site and its H. r²SCAN and LAK are meta-GGAs, and HSE06 is a screened hybrid. A shift is a core electron's binding energy, as XPS sees it, less its element's mean in the perfect cell. An initial-state shift has no hole, and is that of the depth of r²SCAN's 1s level, for the metals too. A shift with the hole comes from the cost in total energy of taking an electron from one atom's O 1s, In 3d, Ga 2p or Zn 2p shell and out of the cell, while the valence electrons relax, without spin, and the atoms and the other core electrons are held. That cost less the 1s level's depth is set against its mean over eight O, or two atoms of that metal, drawn at random from the perfect cell, and the difference is added to the initial-state shift. A defect's cell is aligned with the perfect one on the levels of the half of the atoms that lie furthest from the defect. The atoms described are any hydroxyl's O, the nearest metal to any H on metal and, where electrons are trapped, the nearby metal or pair of metals whose spheres gain most s electrons in r²SCAN. Beside an H, those must also match the metals that hold the electrons in our DFT code. If that leaves no O or no metal, the most changed one is added, which is that within 4 Å whose 1s level the defect moves most, up or down. In, Ga and Zn count as bonded to O within 2.65, 2.35 and 2.5 Å, and to H within 2.45, 2.2 and 2.25, and H to O within 1.3. An initial-state shift can have the wrong sign beside a defect: in our first 450 or so defects, r²SCAN's hole added 0.4 to 1.0 eV at a hydroxyl, and took 0.3 to 1.0 eV from a metal with trapped electrons, 0.2 ± 0.1 from a hydride's metal and 0.1 ± 0.2 from an O beside a vacancy. Beside a charged defect that was alone, with no free carriers, the shifts would be roughly 0.2 eV higher for each positive charge and lower for each negative one, which can be 100% of them, and that isn't added. The few drawn atoms leave the zero of the shifts with a hole unsure by about 0.04 eV, or 8% of a shift of 0.5 eV. In five defects' cells, a cutoff of 600 eV or four k-points moved r²SCAN's shifts by at most 0.01 eV, or 2% of their mean size. Between gases, such shifts were within about 5% of those of PySCF with all electrons, though each metal had only two or three gases. No larger cell was tried, and no second code has repeated a film. Against hydroxyls' measured O 1s shifts in eight crystalline hydroxides and oxyhydroxides, r²SCAN's were 14% (0.16 eV) off on average, mostly too small, which passes our bar of 25%. LAK's and HSE06's were 12% off. In amorphous InGaZnO₄, ZnGa₂O₄ and ZnAl₂O₄, seven separations of O 1s from a metal's line, less the same in that metal's own oxide, were 92% (0.23 eV) off in r²SCAN, which misses that bar, though the sources themselves scatter by 0.1 to 0.3 eV. The shifts of metal–metal bonds in GaSe and InSe had the right sign and were 33% too small, but are too few for a test. No shift at a vacancy or a hydride was checked. Sites with no such form, which can be most of them, give no value. Two sites that lead to one form count once, and a quantity is over those that have it in all its methods. The methods share their atoms, so they can agree on a difference that is only the sample's scatter."], "members": [{"member": "In:Ga:Zn = 1:0:1, cooled at 10 K/ps", "note": "Over 12 values, with a standard error of about 0.08. In 11, the form is shallow in r²SCAN, and may ionise in a larger cell. In 5, the form lies over another that a wider search found at its site. In 12, the form is of a sort that in HSE06 is almost never as stable as charge +1, except in Ga-rich films with no In. In 1, the form relaxes to another structure in HSE06.", "r²SCAN": 0.17, "LAK": 0.14, "HSE06": 0.13}, {"member": "In:Ga:Zn = 5:1:6, cooled at 10 K/ps", "note": "Over 13 values, with a standard error of about 0.05. In 9, the form is shallow in r²SCAN, and may ionise in a larger cell. In 13, the form is of a sort that in HSE06 is almost never as stable as charge +1, except in Ga-rich films with no In. In 2, the form leaves a lasting rearrangement of the film. In 8, the form lies over another that a wider search found at its site. In 2, the form relaxes to another structure in HSE06.", "r²SCAN": 0.18, "LAK": 0.14, "HSE06": 0.14}, {"member": "In:Ga:Zn = 2:1:3, cooled at 10 K/ps", "note": "Over 12 values, with a standard error of about 0.09. In 3, the form leaves a lasting rearrangement of the film. In 5, the form lies over another that a wider search found at its site. In 12, the form is of a sort that in HSE06 is almost never as stable as charge +1, except in Ga-rich films with no In. In 9, the form is shallow in r²SCAN, and may ionise in a larger cell. In 1, the form relaxes to another structure in HSE06.", "r²SCAN": 0.17, "LAK": 0.13, "HSE06": 0.14}, {"member": "In:Ga:Zn = 1:1:2, cooled at 30 K/ps", "note": "Over 18 values, with a standard error of about 0.08. In 18, the form is of a sort that in HSE06 is almost never as stable as charge +1, except in Ga-rich films with no In. In 8, the form is shallow in r²SCAN, and may ionise in a larger cell. In 6, the form leaves a lasting rearrangement of the film. In 6, the form lies over another that a wider search found at its site.", "r²SCAN": 0.13, "LAK": 0.09, "HSE06": 0.11}, {"member": "In:Ga:Zn = 0:1:1, cooled at 10 K/ps", "note": "Over 11 values, with a standard error of about 0.10. In 11, the form is of a sort that in HSE06 is almost never as stable as charge +1, except in Ga-rich films with no In. In 4, the form lies over another that a wider search found at its site. In 1, the form leaves a lasting rearrangement of the film. In 1, the form is shallow in r²SCAN, and may ionise in a larger cell. In 1, the form relaxes to another structure in HSE06.", "r²SCAN": -0.01, "LAK": -0.04, "HSE06": -0.05}], "agreement": {"margin": 0.14, "all methods": {"on_each_member's_sign": {"agree": 0, "disagree": 0, "too_close_to_tell": 5}, "on_each_pair's_order": {"agree": 3, "disagree": 0, "too_close_to_tell": 7}}, "LAK against r²SCAN": {"on_each_member's_sign": {"agree": 0, "disagree": 0, "too_close_to_tell": 5}, "on_each_pair's_order": {"agree": 3, "disagree": 0, "too_close_to_tell": 7}, "mean_difference": -0.036, "mean_absolute_difference_as_percent_of_the_mean_size": null, "mean_absolute_difference_in_changes_between_members_as_percent_of_their_mean_size": null}, "HSE06 against r²SCAN": {"on_each_member's_sign": {"agree": 0, "disagree": 0, "too_close_to_tell": 5}, "on_each_pair's_order": {"agree": 3, "disagree": 0, "too_close_to_tell": 7}, "mean_difference": -0.034, "mean_absolute_difference_as_percent_of_the_mean_size": null, "mean_absolute_difference_in_changes_between_members_as_percent_of_their_mean_size": null}}}, {"quantity": "the mean over a film of the change from the perfect film in the mean initial-state shift of the O within 4 Å of the defect at charge +1, in eV", "methods_and_checks": ["Plane-wave PAW DFT in VASP 6.6.1, with the potentials In_d, Ga_d_GW, Zn, O and H, at 450 eV, in a periodic amorphous cell of about 72 metal atoms, made self-consistent at the one k-point (¼, ¼, ¼). Each run begins with a rough one in PBEsol, which in a charged cell gives a BRMIX warning, as it starts from neutral atoms. Every run is a single point at a structure that r²SCAN relaxed in our DFT code, in a cell that a learned potential had quenched. A defect's structure is a minimum from a search about one site. It needn't be the lowest there, nor its charge the stable one. The cell has one defect for about 100 O, and a uniform background cancels any charge. Its O are matched to the perfect film's by the least movement, which also names any vacant site, and a distance from the defect is from the nearest of that site and its H. r²SCAN and LAK are meta-GGAs, and HSE06 is a screened hybrid. A shift is a core electron's binding energy, as XPS sees it, less its element's mean in the perfect cell. An initial-state shift has no hole, and is that of the depth of r²SCAN's 1s level, for the metals too. A shift with the hole comes from the cost in total energy of taking an electron from one atom's O 1s, In 3d, Ga 2p or Zn 2p shell and out of the cell, while the valence electrons relax, without spin, and the atoms and the other core electrons are held. That cost less the 1s level's depth is set against its mean over eight O, or two atoms of that metal, drawn at random from the perfect cell, and the difference is added to the initial-state shift. A defect's cell is aligned with the perfect one on the levels of the half of the atoms that lie furthest from the defect. The atoms described are any hydroxyl's O, the nearest metal to any H on metal and, where electrons are trapped, the nearby metal or pair of metals whose spheres gain most s electrons in r²SCAN. Beside an H, those must also match the metals that hold the electrons in our DFT code. If that leaves no O or no metal, the most changed one is added, which is that within 4 Å whose 1s level the defect moves most, up or down. In, Ga and Zn count as bonded to O within 2.65, 2.35 and 2.5 Å, and to H within 2.45, 2.2 and 2.25, and H to O within 1.3. An initial-state shift can have the wrong sign beside a defect: in our first 450 or so defects, r²SCAN's hole added 0.4 to 1.0 eV at a hydroxyl, and took 0.3 to 1.0 eV from a metal with trapped electrons, 0.2 ± 0.1 from a hydride's metal and 0.1 ± 0.2 from an O beside a vacancy. Beside a charged defect that was alone, with no free carriers, the shifts would be roughly 0.2 eV higher for each positive charge and lower for each negative one, which can be 100% of them, and that isn't added. The few drawn atoms leave the zero of the shifts with a hole unsure by about 0.04 eV, or 8% of a shift of 0.5 eV. In five defects' cells, a cutoff of 600 eV or four k-points moved r²SCAN's shifts by at most 0.01 eV, or 2% of their mean size. Between gases, such shifts were within about 5% of those of PySCF with all electrons, though each metal had only two or three gases. No larger cell was tried, and no second code has repeated a film. Against hydroxyls' measured O 1s shifts in eight crystalline hydroxides and oxyhydroxides, r²SCAN's were 14% (0.16 eV) off on average, mostly too small, which passes our bar of 25%. LAK's and HSE06's were 12% off. In amorphous InGaZnO₄, ZnGa₂O₄ and ZnAl₂O₄, seven separations of O 1s from a metal's line, less the same in that metal's own oxide, were 92% (0.23 eV) off in r²SCAN, which misses that bar, though the sources themselves scatter by 0.1 to 0.3 eV. The shifts of metal–metal bonds in GaSe and InSe had the right sign and were 33% too small, but are too few for a test. No shift at a vacancy or a hydride was checked. Sites with no such form, which can be most of them, give no value. Two sites that lead to one form count once, and a quantity is over those that have it in all its methods. The methods share their atoms, so they can agree on a difference that is only the sample's scatter."], "members": [{"member": "In:Ga:Zn = 1:0:1, cooled at 10 K/ps", "note": "Over 21 values, with a standard error of about 0.02. In 5, the form leaves a lasting rearrangement of the film. In 1, the form lies over another that a wider search found at its site. In 1, the form relaxes to another structure in HSE06.", "r²SCAN": 0.09}, {"member": "In:Ga:Zn = 5:1:6, cooled at 10 K/ps", "note": "Over 21 values, with a standard error of about 0.02. In 4, the form leaves a lasting rearrangement of the film. In 1, the form lies over another that a wider search found at its site.", "r²SCAN": 0.09}, {"member": "In:Ga:Zn = 2:1:3, cooled at 10 K/ps", "note": "Over 21 values, with a standard error of about 0.02. In 2, the form leaves a lasting rearrangement of the film.", "r²SCAN": 0.12}, {"member": "In:Ga:Zn = 1:1:2, cooled at 30 K/ps", "note": "Over 24 values, with a standard error of about 0.02. In 4, the form lies over another that a wider search found at its site. In 5, the form leaves a lasting rearrangement of the film.", "r²SCAN": 0.14}, {"member": "In:Ga:Zn = 0:1:1, cooled at 10 K/ps", "note": "Over 24 values, with a standard error of about 0.02. In 3, the form leaves a lasting rearrangement of the film.", "r²SCAN": 0.11}]}, {"quantity": "the mean over a film of the change from the perfect film in the mean initial-state shift of the O within 4 Å of the defect at charge −1 (with two electrons trapped on metals), in eV", "methods_and_checks": ["Plane-wave PAW DFT in VASP 6.6.1, with the potentials In_d, Ga_d_GW, Zn, O and H, at 450 eV, in a periodic amorphous cell of about 72 metal atoms, made self-consistent at the one k-point (¼, ¼, ¼). Each run begins with a rough one in PBEsol, which in a charged cell gives a BRMIX warning, as it starts from neutral atoms. Every run is a single point at a structure that r²SCAN relaxed in our DFT code, in a cell that a learned potential had quenched. A defect's structure is a minimum from a search about one site. It needn't be the lowest there, nor its charge the stable one. The cell has one defect for about 100 O, and a uniform background cancels any charge. Its O are matched to the perfect film's by the least movement, which also names any vacant site, and a distance from the defect is from the nearest of that site and its H. r²SCAN and LAK are meta-GGAs, and HSE06 is a screened hybrid. A shift is a core electron's binding energy, as XPS sees it, less its element's mean in the perfect cell. An initial-state shift has no hole, and is that of the depth of r²SCAN's 1s level, for the metals too. A shift with the hole comes from the cost in total energy of taking an electron from one atom's O 1s, In 3d, Ga 2p or Zn 2p shell and out of the cell, while the valence electrons relax, without spin, and the atoms and the other core electrons are held. That cost less the 1s level's depth is set against its mean over eight O, or two atoms of that metal, drawn at random from the perfect cell, and the difference is added to the initial-state shift. A defect's cell is aligned with the perfect one on the levels of the half of the atoms that lie furthest from the defect. The atoms described are any hydroxyl's O, the nearest metal to any H on metal and, where electrons are trapped, the nearby metal or pair of metals whose spheres gain most s electrons in r²SCAN. Beside an H, those must also match the metals that hold the electrons in our DFT code. If that leaves no O or no metal, the most changed one is added, which is that within 4 Å whose 1s level the defect moves most, up or down. In, Ga and Zn count as bonded to O within 2.65, 2.35 and 2.5 Å, and to H within 2.45, 2.2 and 2.25, and H to O within 1.3. An initial-state shift can have the wrong sign beside a defect: in our first 450 or so defects, r²SCAN's hole added 0.4 to 1.0 eV at a hydroxyl, and took 0.3 to 1.0 eV from a metal with trapped electrons, 0.2 ± 0.1 from a hydride's metal and 0.1 ± 0.2 from an O beside a vacancy. Beside a charged defect that was alone, with no free carriers, the shifts would be roughly 0.2 eV higher for each positive charge and lower for each negative one, which can be 100% of them, and that isn't added. The few drawn atoms leave the zero of the shifts with a hole unsure by about 0.04 eV, or 8% of a shift of 0.5 eV. In five defects' cells, a cutoff of 600 eV or four k-points moved r²SCAN's shifts by at most 0.01 eV, or 2% of their mean size. Between gases, such shifts were within about 5% of those of PySCF with all electrons, though each metal had only two or three gases. No larger cell was tried, and no second code has repeated a film. Against hydroxyls' measured O 1s shifts in eight crystalline hydroxides and oxyhydroxides, r²SCAN's were 14% (0.16 eV) off on average, mostly too small, which passes our bar of 25%. LAK's and HSE06's were 12% off. In amorphous InGaZnO₄, ZnGa₂O₄ and ZnAl₂O₄, seven separations of O 1s from a metal's line, less the same in that metal's own oxide, were 92% (0.23 eV) off in r²SCAN, which misses that bar, though the sources themselves scatter by 0.1 to 0.3 eV. The shifts of metal–metal bonds in GaSe and InSe had the right sign and were 33% too small, but are too few for a test. No shift at a vacancy or a hydride was checked. Sites with no such form, which can be most of them, give no value. Two sites that lead to one form count once, and a quantity is over those that have it in all its methods. The methods share their atoms, so they can agree on a difference that is only the sample's scatter."], "members": [{"member": "In:Ga:Zn = 1:0:1, cooled at 10 K/ps", "note": "Over 18 values, with a standard error of about 0.02. In 17, the form is shallow in r²SCAN, and may ionise in a larger cell. In 18, the form is of a sort that in HSE06 is almost never as stable as charge +1, except in Ga-rich films with no In. In 2, the form relaxes to another structure in HSE06. In 8, the form lies over another that a wider search found at its site.", "r²SCAN": -0.04}, {"member": "In:Ga:Zn = 5:1:6, cooled at 10 K/ps", "note": "Over 28 values, with a standard error of about 0.01. In 23, the form is shallow in r²SCAN, and may ionise in a larger cell. In 28, the form is of a sort that in HSE06 is almost never as stable as charge +1, except in Ga-rich films with no In. In 4, the form leaves a lasting rearrangement of the film. In 18, the form lies over another that a wider search found at its site. In 3, the form relaxes to another structure in HSE06.", "r²SCAN": -0.05}, {"member": "In:Ga:Zn = 2:1:3, cooled at 10 K/ps", "note": "Over 25 values, with a standard error of about 0.01. In 7, the form leaves a lasting rearrangement of the film. In 11, the form lies over another that a wider search found at its site. In 25, the form is of a sort that in HSE06 is almost never as stable as charge +1, except in Ga-rich films with no In. In 19, the form is shallow in r²SCAN, and may ionise in a larger cell. In 3, the form relaxes to another structure in HSE06.", "r²SCAN": -0.05}, {"member": "In:Ga:Zn = 1:1:2, cooled at 30 K/ps", "note": "Over 29 values, with a standard error of about 0.02. In 15, the form is shallow in r²SCAN, and may ionise in a larger cell. In 10, the form leaves a lasting rearrangement of the film. In 13, the form lies over another that a wider search found at its site. In 29, the form is of a sort that in HSE06 is almost never as stable as charge +1, except in Ga-rich films with no In.", "r²SCAN": -0.06}, {"member": "In:Ga:Zn = 0:1:1, cooled at 10 K/ps", "note": "Over 27 values, with a standard error of about 0.02. In 27, the form is of a sort that in HSE06 is almost never as stable as charge +1, except in Ga-rich films with no In. In 8, the form lies over another that a wider search found at its site. In 3, the form is shallow in r²SCAN, and may ionise in a larger cell. In 3, the form leaves a lasting rearrangement of the film. In 1, the form relaxes to another structure in HSE06.", "r²SCAN": -0.11}]}, {"quantity": "the mean over a film of the change from the perfect film in the number of the cell's O with an initial-state shift of over +0.8 eV at charge +1", "methods_and_checks": ["Plane-wave PAW DFT in VASP 6.6.1, with the potentials In_d, Ga_d_GW, Zn, O and H, at 450 eV, in a periodic amorphous cell of about 72 metal atoms, made self-consistent at the one k-point (¼, ¼, ¼). Each run begins with a rough one in PBEsol, which in a charged cell gives a BRMIX warning, as it starts from neutral atoms. Every run is a single point at a structure that r²SCAN relaxed in our DFT code, in a cell that a learned potential had quenched. A defect's structure is a minimum from a search about one site. It needn't be the lowest there, nor its charge the stable one. The cell has one defect for about 100 O, and a uniform background cancels any charge. Its O are matched to the perfect film's by the least movement, which also names any vacant site, and a distance from the defect is from the nearest of that site and its H. r²SCAN and LAK are meta-GGAs, and HSE06 is a screened hybrid. A shift is a core electron's binding energy, as XPS sees it, less its element's mean in the perfect cell. An initial-state shift has no hole, and is that of the depth of r²SCAN's 1s level, for the metals too. A shift with the hole comes from the cost in total energy of taking an electron from one atom's O 1s, In 3d, Ga 2p or Zn 2p shell and out of the cell, while the valence electrons relax, without spin, and the atoms and the other core electrons are held. That cost less the 1s level's depth is set against its mean over eight O, or two atoms of that metal, drawn at random from the perfect cell, and the difference is added to the initial-state shift. A defect's cell is aligned with the perfect one on the levels of the half of the atoms that lie furthest from the defect. The atoms described are any hydroxyl's O, the nearest metal to any H on metal and, where electrons are trapped, the nearby metal or pair of metals whose spheres gain most s electrons in r²SCAN. Beside an H, those must also match the metals that hold the electrons in our DFT code. If that leaves no O or no metal, the most changed one is added, which is that within 4 Å whose 1s level the defect moves most, up or down. In, Ga and Zn count as bonded to O within 2.65, 2.35 and 2.5 Å, and to H within 2.45, 2.2 and 2.25, and H to O within 1.3. An initial-state shift can have the wrong sign beside a defect: in our first 450 or so defects, r²SCAN's hole added 0.4 to 1.0 eV at a hydroxyl, and took 0.3 to 1.0 eV from a metal with trapped electrons, 0.2 ± 0.1 from a hydride's metal and 0.1 ± 0.2 from an O beside a vacancy. Beside a charged defect that was alone, with no free carriers, the shifts would be roughly 0.2 eV higher for each positive charge and lower for each negative one, which can be 100% of them, and that isn't added. The few drawn atoms leave the zero of the shifts with a hole unsure by about 0.04 eV, or 8% of a shift of 0.5 eV. In five defects' cells, a cutoff of 600 eV or four k-points moved r²SCAN's shifts by at most 0.01 eV, or 2% of their mean size. Between gases, such shifts were within about 5% of those of PySCF with all electrons, though each metal had only two or three gases. No larger cell was tried, and no second code has repeated a film. Against hydroxyls' measured O 1s shifts in eight crystalline hydroxides and oxyhydroxides, r²SCAN's were 14% (0.16 eV) off on average, mostly too small, which passes our bar of 25%. LAK's and HSE06's were 12% off. In amorphous InGaZnO₄, ZnGa₂O₄ and ZnAl₂O₄, seven separations of O 1s from a metal's line, less the same in that metal's own oxide, were 92% (0.23 eV) off in r²SCAN, which misses that bar, though the sources themselves scatter by 0.1 to 0.3 eV. The shifts of metal–metal bonds in GaSe and InSe had the right sign and were 33% too small, but are too few for a test. No shift at a vacancy or a hydride was checked. Sites with no such form, which can be most of them, give no value. Two sites that lead to one form count once, and a quantity is over those that have it in all its methods. The methods share their atoms, so they can agree on a difference that is only the sample's scatter."], "members": [{"member": "In:Ga:Zn = 1:0:1, cooled at 10 K/ps", "note": "Over 21 values, with a standard error of about 0.08. In 5, the form leaves a lasting rearrangement of the film. In 1, the form lies over another that a wider search found at its site. In 1, the form relaxes to another structure in HSE06.", "r²SCAN": 0.05}, {"member": "In:Ga:Zn = 5:1:6, cooled at 10 K/ps", "note": "Over 21 values, with a standard error of about 0.18. In 4, the form leaves a lasting rearrangement of the film. In 1, the form lies over another that a wider search found at its site.", "r²SCAN": 0.57}, {"member": "In:Ga:Zn = 2:1:3, cooled at 10 K/ps", "note": "Over 21 values, with a standard error of about 0.22. In 2, the form leaves a lasting rearrangement of the film.", "r²SCAN": 0.52}, {"member": "In:Ga:Zn = 1:1:2, cooled at 30 K/ps", "note": "Over 24 values, with a standard error of about 0.21. In 4, the form lies over another that a wider search found at its site. In 5, the form leaves a lasting rearrangement of the film.", "r²SCAN": 0.5}, {"member": "In:Ga:Zn = 0:1:1, cooled at 10 K/ps", "note": "Over 24 values, with a standard error of about 0.20. In 3, the form leaves a lasting rearrangement of the film.", "r²SCAN": 0.46}]}, {"quantity": "the mean over a film of the change from the perfect film in the number of the cell's O with an initial-state shift of over +0.8 eV at charge −1 (with two electrons trapped on metals)", "methods_and_checks": ["Plane-wave PAW DFT in VASP 6.6.1, with the potentials In_d, Ga_d_GW, Zn, O and H, at 450 eV, in a periodic amorphous cell of about 72 metal atoms, made self-consistent at the one k-point (¼, ¼, ¼). Each run begins with a rough one in PBEsol, which in a charged cell gives a BRMIX warning, as it starts from neutral atoms. Every run is a single point at a structure that r²SCAN relaxed in our DFT code, in a cell that a learned potential had quenched. A defect's structure is a minimum from a search about one site. It needn't be the lowest there, nor its charge the stable one. The cell has one defect for about 100 O, and a uniform background cancels any charge. Its O are matched to the perfect film's by the least movement, which also names any vacant site, and a distance from the defect is from the nearest of that site and its H. r²SCAN and LAK are meta-GGAs, and HSE06 is a screened hybrid. A shift is a core electron's binding energy, as XPS sees it, less its element's mean in the perfect cell. An initial-state shift has no hole, and is that of the depth of r²SCAN's 1s level, for the metals too. A shift with the hole comes from the cost in total energy of taking an electron from one atom's O 1s, In 3d, Ga 2p or Zn 2p shell and out of the cell, while the valence electrons relax, without spin, and the atoms and the other core electrons are held. That cost less the 1s level's depth is set against its mean over eight O, or two atoms of that metal, drawn at random from the perfect cell, and the difference is added to the initial-state shift. A defect's cell is aligned with the perfect one on the levels of the half of the atoms that lie furthest from the defect. The atoms described are any hydroxyl's O, the nearest metal to any H on metal and, where electrons are trapped, the nearby metal or pair of metals whose spheres gain most s electrons in r²SCAN. Beside an H, those must also match the metals that hold the electrons in our DFT code. If that leaves no O or no metal, the most changed one is added, which is that within 4 Å whose 1s level the defect moves most, up or down. In, Ga and Zn count as bonded to O within 2.65, 2.35 and 2.5 Å, and to H within 2.45, 2.2 and 2.25, and H to O within 1.3. An initial-state shift can have the wrong sign beside a defect: in our first 450 or so defects, r²SCAN's hole added 0.4 to 1.0 eV at a hydroxyl, and took 0.3 to 1.0 eV from a metal with trapped electrons, 0.2 ± 0.1 from a hydride's metal and 0.1 ± 0.2 from an O beside a vacancy. Beside a charged defect that was alone, with no free carriers, the shifts would be roughly 0.2 eV higher for each positive charge and lower for each negative one, which can be 100% of them, and that isn't added. The few drawn atoms leave the zero of the shifts with a hole unsure by about 0.04 eV, or 8% of a shift of 0.5 eV. In five defects' cells, a cutoff of 600 eV or four k-points moved r²SCAN's shifts by at most 0.01 eV, or 2% of their mean size. Between gases, such shifts were within about 5% of those of PySCF with all electrons, though each metal had only two or three gases. No larger cell was tried, and no second code has repeated a film. Against hydroxyls' measured O 1s shifts in eight crystalline hydroxides and oxyhydroxides, r²SCAN's were 14% (0.16 eV) off on average, mostly too small, which passes our bar of 25%. LAK's and HSE06's were 12% off. In amorphous InGaZnO₄, ZnGa₂O₄ and ZnAl₂O₄, seven separations of O 1s from a metal's line, less the same in that metal's own oxide, were 92% (0.23 eV) off in r²SCAN, which misses that bar, though the sources themselves scatter by 0.1 to 0.3 eV. The shifts of metal–metal bonds in GaSe and InSe had the right sign and were 33% too small, but are too few for a test. No shift at a vacancy or a hydride was checked. Sites with no such form, which can be most of them, give no value. Two sites that lead to one form count once, and a quantity is over those that have it in all its methods. The methods share their atoms, so they can agree on a difference that is only the sample's scatter."], "members": [{"member": "In:Ga:Zn = 1:0:1, cooled at 10 K/ps", "note": "Over 18 values, with a standard error of about 0.08. In 17, the form is shallow in r²SCAN, and may ionise in a larger cell. In 18, the form is of a sort that in HSE06 is almost never as stable as charge +1, except in Ga-rich films with no In. In 2, the form relaxes to another structure in HSE06. In 8, the form lies over another that a wider search found at its site.", "r²SCAN": 0.0}, {"member": "In:Ga:Zn = 5:1:6, cooled at 10 K/ps", "note": "Over 28 values, with a standard error of about 0.15. In 23, the form is shallow in r²SCAN, and may ionise in a larger cell. In 28, the form is of a sort that in HSE06 is almost never as stable as charge +1, except in Ga-rich films with no In. In 4, the form leaves a lasting rearrangement of the film. In 18, the form lies over another that a wider search found at its site. In 3, the form relaxes to another structure in HSE06.", "r²SCAN": 0.0}, {"member": "In:Ga:Zn = 2:1:3, cooled at 10 K/ps", "note": "Over 25 values, with a standard error of about 0.11. In 7, the form leaves a lasting rearrangement of the film. In 11, the form lies over another that a wider search found at its site. In 25, the form is of a sort that in HSE06 is almost never as stable as charge +1, except in Ga-rich films with no In. In 19, the form is shallow in r²SCAN, and may ionise in a larger cell. In 3, the form relaxes to another structure in HSE06.", "r²SCAN": 0.04}, {"member": "In:Ga:Zn = 1:1:2, cooled at 30 K/ps", "note": "Over 29 values, with a standard error of about 0.22. In 15, the form is shallow in r²SCAN, and may ionise in a larger cell. In 10, the form leaves a lasting rearrangement of the film. In 13, the form lies over another that a wider search found at its site. In 29, the form is of a sort that in HSE06 is almost never as stable as charge +1, except in Ga-rich films with no In.", "r²SCAN": 0.03}, {"member": "In:Ga:Zn = 0:1:1, cooled at 10 K/ps", "note": "Over 27 values, with a standard error of about 0.17. In 27, the form is of a sort that in HSE06 is almost never as stable as charge +1, except in Ga-rich films with no In. In 8, the form lies over another that a wider search found at its site. In 3, the form is shallow in r²SCAN, and may ionise in a larger cell. In 3, the form leaves a lasting rearrangement of the film. In 1, the form relaxes to another structure in HSE06.", "r²SCAN": -0.74}]}, {"quantity": "the mean over a film of the Ga 2p shift of a metal with a share of the trapped electrons at charge −1 (with two electrons trapped on metals), with the hole, in eV", "methods_and_checks": ["Plane-wave PAW DFT in VASP 6.6.1, with the potentials In_d, Ga_d_GW, Zn, O and H, at 450 eV, in a periodic amorphous cell of about 72 metal atoms, made self-consistent at the one k-point (¼, ¼, ¼). Each run begins with a rough one in PBEsol, which in a charged cell gives a BRMIX warning, as it starts from neutral atoms. Every run is a single point at a structure that r²SCAN relaxed in our DFT code, in a cell that a learned potential had quenched. A defect's structure is a minimum from a search about one site. It needn't be the lowest there, nor its charge the stable one. The cell has one defect for about 100 O, and a uniform background cancels any charge. Its O are matched to the perfect film's by the least movement, which also names any vacant site, and a distance from the defect is from the nearest of that site and its H. r²SCAN and LAK are meta-GGAs, and HSE06 is a screened hybrid. A shift is a core electron's binding energy, as XPS sees it, less its element's mean in the perfect cell. An initial-state shift has no hole, and is that of the depth of r²SCAN's 1s level, for the metals too. A shift with the hole comes from the cost in total energy of taking an electron from one atom's O 1s, In 3d, Ga 2p or Zn 2p shell and out of the cell, while the valence electrons relax, without spin, and the atoms and the other core electrons are held. That cost less the 1s level's depth is set against its mean over eight O, or two atoms of that metal, drawn at random from the perfect cell, and the difference is added to the initial-state shift. A defect's cell is aligned with the perfect one on the levels of the half of the atoms that lie furthest from the defect. The atoms described are any hydroxyl's O, the nearest metal to any H on metal and, where electrons are trapped, the nearby metal or pair of metals whose spheres gain most s electrons in r²SCAN. Beside an H, those must also match the metals that hold the electrons in our DFT code. If that leaves no O or no metal, the most changed one is added, which is that within 4 Å whose 1s level the defect moves most, up or down. In, Ga and Zn count as bonded to O within 2.65, 2.35 and 2.5 Å, and to H within 2.45, 2.2 and 2.25, and H to O within 1.3. An initial-state shift can have the wrong sign beside a defect: in our first 450 or so defects, r²SCAN's hole added 0.4 to 1.0 eV at a hydroxyl, and took 0.3 to 1.0 eV from a metal with trapped electrons, 0.2 ± 0.1 from a hydride's metal and 0.1 ± 0.2 from an O beside a vacancy. Beside a charged defect that was alone, with no free carriers, the shifts would be roughly 0.2 eV higher for each positive charge and lower for each negative one, which can be 100% of them, and that isn't added. The few drawn atoms leave the zero of the shifts with a hole unsure by about 0.04 eV, or 8% of a shift of 0.5 eV. In five defects' cells, a cutoff of 600 eV or four k-points moved r²SCAN's shifts by at most 0.01 eV, or 2% of their mean size. Between gases, such shifts were within about 5% of those of PySCF with all electrons, though each metal had only two or three gases. No larger cell was tried, and no second code has repeated a film. Against hydroxyls' measured O 1s shifts in eight crystalline hydroxides and oxyhydroxides, r²SCAN's were 14% (0.16 eV) off on average, mostly too small, which passes our bar of 25%. LAK's and HSE06's were 12% off. In amorphous InGaZnO₄, ZnGa₂O₄ and ZnAl₂O₄, seven separations of O 1s from a metal's line, less the same in that metal's own oxide, were 92% (0.23 eV) off in r²SCAN, which misses that bar, though the sources themselves scatter by 0.1 to 0.3 eV. The shifts of metal–metal bonds in GaSe and InSe had the right sign and were 33% too small, but are too few for a test. No shift at a vacancy or a hydride was checked. Sites with no such form, which can be most of them, give no value. Two sites that lead to one form count once, and a quantity is over those that have it in all its methods. The methods share their atoms, so they can agree on a difference that is only the sample's scatter."], "members": [{"member": "In:Ga:Zn = 5:1:6, cooled at 10 K/ps", "note": "Over 5 values, with a standard error of about 0.13. In 5, the form is shallow in r²SCAN, and may ionise in a larger cell. In 5, the form is of a sort that in HSE06 is almost never as stable as charge +1, except in Ga-rich films with no In. In 3, the form lies over another that a wider search found at its site.", "r²SCAN": -0.57, "LAK": -0.61, "HSE06": -0.62}, {"member": "In:Ga:Zn = 2:1:3, cooled at 10 K/ps", "note": "Over 6 values, with a standard error of about 0.11. In 1, the form leaves a lasting rearrangement of the film. In 5, the form lies over another that a wider search found at its site. In 6, the form is of a sort that in HSE06 is almost never as stable as charge +1, except in Ga-rich films with no In. In 4, the form is shallow in r²SCAN, and may ionise in a larger cell.", "r²SCAN": -0.6, "LAK": -0.66, "HSE06": -0.66}, {"member": "In:Ga:Zn = 1:1:2, cooled at 30 K/ps", "note": "Over 12 values, with a standard error of about 0.08. In 4, the form is shallow in r²SCAN, and may ionise in a larger cell. In 2, the form leaves a lasting rearrangement of the film. In 4, the form lies over another that a wider search found at its site. In 12, the form is of a sort that in HSE06 is almost never as stable as charge +1, except in Ga-rich films with no In.", "r²SCAN": -0.61, "LAK": -0.64, "HSE06": -0.68}, {"member": "In:Ga:Zn = 0:1:1, cooled at 10 K/ps", "note": "Over 28 values, with a standard error of about 0.05. In 28, the form is of a sort that in HSE06 is almost never as stable as charge +1, except in Ga-rich films with no In. In 6, the form lies over another that a wider search found at its site. In 3, the form leaves a lasting rearrangement of the film.", "r²SCAN": -0.53, "LAK": -0.55, "HSE06": -0.56}], "agreement": {"margin": 0.18, "all methods": {"on_each_member's_sign": {"agree": 4, "disagree": 0}, "on_each_pair's_order": {"agree": 0, "disagree": 0, "too_close_to_tell": 6}}, "LAK against r²SCAN": {"on_each_member's_sign": {"agree": 4, "disagree": 0}, "on_each_pair's_order": {"agree": 0, "disagree": 0, "too_close_to_tell": 6}, "mean_difference": -0.0375, "mean_absolute_difference_as_percent_of_the_mean_size": 6.5, "mean_absolute_difference_in_changes_between_members_as_percent_of_their_mean_size": null}, "HSE06 against r²SCAN": {"on_each_member's_sign": {"agree": 4, "disagree": 0}, "on_each_pair's_order": {"agree": 0, "disagree": 0, "too_close_to_tell": 6}, "mean_difference": -0.0525, "mean_absolute_difference_as_percent_of_the_mean_size": 9.1, "mean_absolute_difference_in_changes_between_members_as_percent_of_their_mean_size": null}}}, {"quantity": "the mean over a film of the Ga 2p shift of the nearest metal to an H on metal at charge +1, with the hole, in eV", "methods_and_checks": ["Plane-wave PAW DFT in VASP 6.6.1, with the potentials In_d, Ga_d_GW, Zn, O and H, at 450 eV, in a periodic amorphous cell of about 72 metal atoms, made self-consistent at the one k-point (¼, ¼, ¼). Each run begins with a rough one in PBEsol, which in a charged cell gives a BRMIX warning, as it starts from neutral atoms. Every run is a single point at a structure that r²SCAN relaxed in our DFT code, in a cell that a learned potential had quenched. A defect's structure is a minimum from a search about one site. It needn't be the lowest there, nor its charge the stable one. The cell has one defect for about 100 O, and a uniform background cancels any charge. Its O are matched to the perfect film's by the least movement, which also names any vacant site, and a distance from the defect is from the nearest of that site and its H. r²SCAN and LAK are meta-GGAs, and HSE06 is a screened hybrid. A shift is a core electron's binding energy, as XPS sees it, less its element's mean in the perfect cell. An initial-state shift has no hole, and is that of the depth of r²SCAN's 1s level, for the metals too. A shift with the hole comes from the cost in total energy of taking an electron from one atom's O 1s, In 3d, Ga 2p or Zn 2p shell and out of the cell, while the valence electrons relax, without spin, and the atoms and the other core electrons are held. That cost less the 1s level's depth is set against its mean over eight O, or two atoms of that metal, drawn at random from the perfect cell, and the difference is added to the initial-state shift. A defect's cell is aligned with the perfect one on the levels of the half of the atoms that lie furthest from the defect. The atoms described are any hydroxyl's O, the nearest metal to any H on metal and, where electrons are trapped, the nearby metal or pair of metals whose spheres gain most s electrons in r²SCAN. Beside an H, those must also match the metals that hold the electrons in our DFT code. If that leaves no O or no metal, the most changed one is added, which is that within 4 Å whose 1s level the defect moves most, up or down. In, Ga and Zn count as bonded to O within 2.65, 2.35 and 2.5 Å, and to H within 2.45, 2.2 and 2.25, and H to O within 1.3. An initial-state shift can have the wrong sign beside a defect: in our first 450 or so defects, r²SCAN's hole added 0.4 to 1.0 eV at a hydroxyl, and took 0.3 to 1.0 eV from a metal with trapped electrons, 0.2 ± 0.1 from a hydride's metal and 0.1 ± 0.2 from an O beside a vacancy. Beside a charged defect that was alone, with no free carriers, the shifts would be roughly 0.2 eV higher for each positive charge and lower for each negative one, which can be 100% of them, and that isn't added. The few drawn atoms leave the zero of the shifts with a hole unsure by about 0.04 eV, or 8% of a shift of 0.5 eV. In five defects' cells, a cutoff of 600 eV or four k-points moved r²SCAN's shifts by at most 0.01 eV, or 2% of their mean size. Between gases, such shifts were within about 5% of those of PySCF with all electrons, though each metal had only two or three gases. No larger cell was tried, and no second code has repeated a film. Against hydroxyls' measured O 1s shifts in eight crystalline hydroxides and oxyhydroxides, r²SCAN's were 14% (0.16 eV) off on average, mostly too small, which passes our bar of 25%. LAK's and HSE06's were 12% off. In amorphous InGaZnO₄, ZnGa₂O₄ and ZnAl₂O₄, seven separations of O 1s from a metal's line, less the same in that metal's own oxide, were 92% (0.23 eV) off in r²SCAN, which misses that bar, though the sources themselves scatter by 0.1 to 0.3 eV. The shifts of metal–metal bonds in GaSe and InSe had the right sign and were 33% too small, but are too few for a test. No shift at a vacancy or a hydride was checked. Sites with no such form, which can be most of them, give no value. Two sites that lead to one form count once, and a quantity is over those that have it in all its methods. The methods share their atoms, so they can agree on a difference that is only the sample's scatter."], "members": [{"member": "In:Ga:Zn = 5:1:6, cooled at 10 K/ps", "note": "Over 6 values, with a standard error of about 0.09.", "r²SCAN": 0.23, "LAK": 0.22, "HSE06": 0.24}, {"member": "In:Ga:Zn = 2:1:3, cooled at 10 K/ps", "note": "Over 4 values, with a standard error of about 0.06.", "r²SCAN": 0.22, "LAK": 0.23, "HSE06": 0.23}, {"member": "In:Ga:Zn = 1:1:2, cooled at 30 K/ps", "note": "Over 9 values, with a standard error of about 0.06. In 1, the form lies over another that a wider search found at its site. In 2, the form leaves a lasting rearrangement of the film.", "r²SCAN": 0.31, "LAK": 0.3, "HSE06": 0.33}, {"member": "In:Ga:Zn = 0:1:1, cooled at 10 K/ps", "note": "Over 14 values, with a standard error of about 0.07.", "r²SCAN": 0.24, "LAK": 0.24, "HSE06": 0.25}], "agreement": {"margin": 0.13, "all methods": {"on_each_member's_sign": {"agree": 4, "disagree": 0}, "on_each_pair's_order": {"agree": 0, "disagree": 0, "too_close_to_tell": 6}}, "LAK against r²SCAN": {"on_each_member's_sign": {"agree": 4, "disagree": 0}, "on_each_pair's_order": {"agree": 0, "disagree": 0, "too_close_to_tell": 6}, "mean_difference": -0.0025, "mean_absolute_difference_as_percent_of_the_mean_size": 3.0, "mean_absolute_difference_in_changes_between_members_as_percent_of_their_mean_size": null}, "HSE06 against r²SCAN": {"on_each_member's_sign": {"agree": 4, "disagree": 0}, "on_each_pair's_order": {"agree": 0, "disagree": 0, "too_close_to_tell": 6}, "mean_difference": 0.0125, "mean_absolute_difference_as_percent_of_the_mean_size": 5.0, "mean_absolute_difference_in_changes_between_members_as_percent_of_their_mean_size": null}}}, {"quantity": "the mean over a film of the Ga 2p shift of the nearest metal to an H on metal at charge −1 (with two electrons trapped on metals), with the hole, in eV", "methods_and_checks": ["Plane-wave PAW DFT in VASP 6.6.1, with the potentials In_d, Ga_d_GW, Zn, O and H, at 450 eV, in a periodic amorphous cell of about 72 metal atoms, made self-consistent at the one k-point (¼, ¼, ¼). Each run begins with a rough one in PBEsol, which in a charged cell gives a BRMIX warning, as it starts from neutral atoms. Every run is a single point at a structure that r²SCAN relaxed in our DFT code, in a cell that a learned potential had quenched. A defect's structure is a minimum from a search about one site. It needn't be the lowest there, nor its charge the stable one. The cell has one defect for about 100 O, and a uniform background cancels any charge. Its O are matched to the perfect film's by the least movement, which also names any vacant site, and a distance from the defect is from the nearest of that site and its H. r²SCAN and LAK are meta-GGAs, and HSE06 is a screened hybrid. A shift is a core electron's binding energy, as XPS sees it, less its element's mean in the perfect cell. An initial-state shift has no hole, and is that of the depth of r²SCAN's 1s level, for the metals too. A shift with the hole comes from the cost in total energy of taking an electron from one atom's O 1s, In 3d, Ga 2p or Zn 2p shell and out of the cell, while the valence electrons relax, without spin, and the atoms and the other core electrons are held. That cost less the 1s level's depth is set against its mean over eight O, or two atoms of that metal, drawn at random from the perfect cell, and the difference is added to the initial-state shift. A defect's cell is aligned with the perfect one on the levels of the half of the atoms that lie furthest from the defect. The atoms described are any hydroxyl's O, the nearest metal to any H on metal and, where electrons are trapped, the nearby metal or pair of metals whose spheres gain most s electrons in r²SCAN. Beside an H, those must also match the metals that hold the electrons in our DFT code. If that leaves no O or no metal, the most changed one is added, which is that within 4 Å whose 1s level the defect moves most, up or down. In, Ga and Zn count as bonded to O within 2.65, 2.35 and 2.5 Å, and to H within 2.45, 2.2 and 2.25, and H to O within 1.3. An initial-state shift can have the wrong sign beside a defect: in our first 450 or so defects, r²SCAN's hole added 0.4 to 1.0 eV at a hydroxyl, and took 0.3 to 1.0 eV from a metal with trapped electrons, 0.2 ± 0.1 from a hydride's metal and 0.1 ± 0.2 from an O beside a vacancy. Beside a charged defect that was alone, with no free carriers, the shifts would be roughly 0.2 eV higher for each positive charge and lower for each negative one, which can be 100% of them, and that isn't added. The few drawn atoms leave the zero of the shifts with a hole unsure by about 0.04 eV, or 8% of a shift of 0.5 eV. In five defects' cells, a cutoff of 600 eV or four k-points moved r²SCAN's shifts by at most 0.01 eV, or 2% of their mean size. Between gases, such shifts were within about 5% of those of PySCF with all electrons, though each metal had only two or three gases. No larger cell was tried, and no second code has repeated a film. Against hydroxyls' measured O 1s shifts in eight crystalline hydroxides and oxyhydroxides, r²SCAN's were 14% (0.16 eV) off on average, mostly too small, which passes our bar of 25%. LAK's and HSE06's were 12% off. In amorphous InGaZnO₄, ZnGa₂O₄ and ZnAl₂O₄, seven separations of O 1s from a metal's line, less the same in that metal's own oxide, were 92% (0.23 eV) off in r²SCAN, which misses that bar, though the sources themselves scatter by 0.1 to 0.3 eV. The shifts of metal–metal bonds in GaSe and InSe had the right sign and were 33% too small, but are too few for a test. No shift at a vacancy or a hydride was checked. Sites with no such form, which can be most of them, give no value. Two sites that lead to one form count once, and a quantity is over those that have it in all its methods. The methods share their atoms, so they can agree on a difference that is only the sample's scatter."], "members": [{"member": "In:Ga:Zn = 5:1:6, cooled at 10 K/ps", "note": "Over 4 values, with a standard error of about 0.15. In 3, the form is shallow in r²SCAN, and may ionise in a larger cell. In 1, the form leaves a lasting rearrangement of the film. In 3, the form lies over another that a wider search found at its site. In 4, the form is of a sort that in HSE06 is almost never as stable as charge +1, except in Ga-rich films with no In. In 1, the form relaxes to another structure in HSE06.", "r²SCAN": 0.12, "LAK": 0.09, "HSE06": 0.12}, {"member": "In:Ga:Zn = 2:1:3, cooled at 10 K/ps", "note": "Over 4 values, with a standard error of about 0.10. In 3, the form is shallow in r²SCAN, and may ionise in a larger cell. In 2, the form lies over another that a wider search found at its site. In 4, the form is of a sort that in HSE06 is almost never as stable as charge +1, except in Ga-rich films with no In. In 2, the form leaves a lasting rearrangement of the film. In 1, the form relaxes to another structure in HSE06.", "r²SCAN": -0.04, "LAK": -0.05, "HSE06": -0.06}, {"member": "In:Ga:Zn = 1:1:2, cooled at 30 K/ps", "note": "Over 10 values, with a standard error of about 0.08. In 7, the form is shallow in r²SCAN, and may ionise in a larger cell. In 4, the form leaves a lasting rearrangement of the film. In 7, the form lies over another that a wider search found at its site. In 10, the form is of a sort that in HSE06 is almost never as stable as charge +1, except in Ga-rich films with no In.", "r²SCAN": -0.06, "LAK": -0.06, "HSE06": -0.07}, {"member": "In:Ga:Zn = 0:1:1, cooled at 10 K/ps", "note": "Over 12 values, with a standard error of about 0.09. In 4, the form lies over another that a wider search found at its site. In 12, the form is of a sort that in HSE06 is almost never as stable as charge +1, except in Ga-rich films with no In. In 2, the form is shallow in r²SCAN, and may ionise in a larger cell. In 2, the form leaves a lasting rearrangement of the film.", "r²SCAN": -0.11, "LAK": -0.11, "HSE06": -0.13}], "agreement": {"margin": 0.21, "all methods": {"on_each_member's_sign": {"agree": 0, "disagree": 0, "too_close_to_tell": 4}, "on_each_pair's_order": {"agree": 0, "disagree": 0, "too_close_to_tell": 6}}, "LAK against r²SCAN": {"on_each_member's_sign": {"agree": 0, "disagree": 0, "too_close_to_tell": 4}, "on_each_pair's_order": {"agree": 0, "disagree": 0, "too_close_to_tell": 6}, "mean_difference": -0.01, "mean_absolute_difference_as_percent_of_the_mean_size": null, "mean_absolute_difference_in_changes_between_members_as_percent_of_their_mean_size": null}, "HSE06 against r²SCAN": {"on_each_member's_sign": {"agree": 0, "disagree": 0, "too_close_to_tell": 4}, "on_each_pair's_order": {"agree": 1, "disagree": 0, "too_close_to_tell": 5}, "mean_difference": -0.0125, "mean_absolute_difference_as_percent_of_the_mean_size": null, "mean_absolute_difference_in_changes_between_members_as_percent_of_their_mean_size": null}}}]}